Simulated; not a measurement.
{"formula": "LaYSc2", "space_group": "Cmmm", "property": "electric field gradients and quadrupole couplings", "method": {"name": "r²SCAN", "program": "dft", "known_error": "In our tests on 74 crystals, 83 quadrupole couplings of various elements lay typically 10% from the measured ones, and within 25% four times in five, though small ones can be far off."}, "notes": ["The gradients are for atoms at rest. Vzz is the tensor's principal value of largest size. A coupling is the size of eQVzz/h, for the isotope's tabulated quadrupole moment Q (Stone, IAEA, INDC(NDS)-0833, 2021)."], "caution": "Some of these results are doubtful; see the notes after them.", "values": {"sites": {"La": {"Vzz_1e21_V_per_m2": -3.57, "asymmetry": 0.52, "isotope": "139La", "quadrupole_coupling_size_MHz": 17.8, "highest_NQR_line_MHz": 3.71}, "Y": {"Vzz_1e21_V_per_m2": -2.37, "asymmetry": 0.87}, "Sc": {"Vzz_1e21_V_per_m2": 2.16, "asymmetry": 0.04, "Vzz_axis": "at 42° to its shortest bond (to La)", "isotope": "45Sc", "quadrupole_coupling_size_MHz": 11.5, "highest_NQR_line_MHz": 2.46}}}, "structure": {"cell": {"a": 7.221, "b": 8.99, "c": 3.63}, "sites": [["La", "2a", 0, 0, 0], ["Y", "2b", 0.5, 0, 0], ["Sc", "4f", 0.25, 0.25, 0.5]], "relaxed_in": "r²SCAN", "starting_structure": "a calculated one from the Alexandria database"}, "ground_state": {"method": "r²SCAN", "program": "dft", "energy_above_hull_meV_per_atom": 90, "magnetic_order": "none"}, "notes_on_the_results": {"notes": ["Among the atoms of Sc, Vzz lies along 2 different directions.", "At La and Y, a coarser mesh of k-points may change the gradient by up to a quarter, or by 0.04 × 10²¹ V/m² where it is small.", "Where the asymmetry is near 1, Vzz's sign and axis say little."]}, "run_times": {"this_property": ["r²SCAN single point with electric field gradients, 2 runs (4 atoms): 9 s (3,240 k-points) and 19 s (8,704 k-points) on 16 vCPUs (AMD EPYC)."]}}